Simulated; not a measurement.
{"material": "amorphous Ga₂O₃", "defect": "Ti in place of Ga", "method": "These results are calculated by density functional theory, in the hybrid HSE06 unless a key names another functional. The film is modelled by 6 periodic cells, with no surface, which were chosen from 8 for a low energy and a wide gap. First the learned potential PET-MAD-S 1.6 quenched them from the melt at about 50 K/ps, with springs to keep hot anions from pairing. r²SCAN then aged each by keeping whichever of over 100 local disturbances lowered it, and r²SCAN+rVV10 relaxed it to zero stress. Plain r²SCAN then relaxed its atoms once more. Each site is a random Ga atom of a cell. The film only relaxes about the defect, and isn't melted or annealed with it, so an impurity that was there during growth may be bonded otherwise. Our plane-wave PAW DFT code relaxed each charge at fixed volume and spin, first in r²SCAN (500 eV) from distorted starts and from the neighbouring charges' structures, and then in HSE06 (450 eV) from the best of those, at the k-point (¼, ¼, ¼), with Γ too for the band edges. Spin–orbit coupling and zero-point motion are left out. Charged cells have Kumagai and Oba's correction, and vertical levels that of Gake et al., both in our own code, with the film's dielectric constants from perturbation theory in r²SCAN, at Γ in one to three of its cells.", "known_error": "In our tests, mostly on vacancies, H and main-group guests in oxides and nitrides, a site's thermodynamic level in HSE06 moved by 0.05 eV in VASP at the same structures (root mean square), by 0.2 in a cell four times as large, and by 0.2 with 60% more starts, which moved a mean of six sites by 0.1. Most hardly moved, and a few by 1 eV or more. Those starts moved HSE06's vertical levels by 0.4 eV, and formation energies in both HSE06 and r²SCAN by 0.2, apart from two sites in Si₃N₄. Where we compared them, HSE06's gaps of such cells lay from about 1.5 eV under measured ones (SiO₂ and AlN) to about 1 over (Nb₂O₅), so whether a level near an edge is in a real film's gap isn't settled.", "check_against_measurements": "In HSE06, eleven vertical levels in amorphous oxides were 0.9 eV from measured absorption, photoemission and detrapping energies (root mean square), which misses our bar of 0.6, though an absorption also has the attraction that these leave out. The error in a change was 1.2 eV, against 2.1 for predicting none. HSE06's thermodynamic levels in two silicate glasses failed against redox potentials in melts: under 80% of pairs were in order, and changes were worse than predicting none. A melt compensates each charge and these cells don't, and the errors follow the defect's charge, by about 1 eV for each unit.", "definitions": "A level is the Fermi level at which two relaxed charges are equal in energy, whatever barrier lies between them. A vertical level keeps the atoms of its first charge, and has no attraction between electron and hole. Each method's edges are its own highest filled and lowest empty levels of the same cell with nothing added. They can be tail states, and they and the film's own traps can lie on the miscoordinated atoms that a fast quench leaves. U is the level at which a charge gains an electron less that at which it loses one. It is given only at sites where every carrier is on or beside the defect, and the spin on the Ti changes in both steps with no bond between anions made or broken, so its mean needn't be the difference of the mean levels. A carrier counts as spread if under about half of it lies in a sphere of 15 atoms' volume. So small a cell can't hold a shallow, hydrogen-like state. A state with no unpaired electron is spin-restricted. Each method has its own state of each charge, which is the lowest that it found, except that one with a spread carrier has to be 0.7 eV lower to count, and one with a carrier trapped elsewhere 0.5 eV. Charges that weren't tried can be lower, as the film itself can trap further carriers. A bond is any contact within 0.45 Å of the covalent radii's sum that no third atom bridges at over 80°. Formation energies have the Fermi level at the method's own valence edge, and exchange atoms with ω-Ti and α-Ga. They leave out what the glass itself gained, where undoing the defect shows a gain. If the Ti held all the change, its formal valence would be the charge plus 3. An atom's spin or share is that in its Voronoi cell.", "charges_tried": ["+1", "0", "−1"], "site": "4 of 6", "place_angstrom": [2.11, 6.01, 4.49], "bonds_of_the_Ga_that_was_there_in_r2scan": "O at 1.85, O at 1.87, O at 1.88, O at 1.98, O at 2.01 Å", "the_host_cells_atoms_by_number_of_bonds_in_r2scan": {"Ga": {"4": 15, "5": 23, "6": 4}, "O": {"3": 53, "4": 10}}, "structure_before_relaxing_made_from_the_r2scan_host": {"lattice_angstrom": [[10.569, -0.073, -0.268], [-0.071, 10.594, 0.08], [-0.266, 0.076, 10.57]], "positions_angstrom": {"Ga1": [5.75, 8.42, 4.75], "Ga2": [0.6, 3.63, 4.98], "Ga3": [1.84, 9.27, 3.07], "Ga4": [3.6, 7.51, 6.93], "Ga5": [6.19, 9.57, 7.2], "Ga6": [1.08, 9.78, 0.24], "Ga7": [9.38, 9.26, 2.07], "Ga8": [5.06, 2.81, 3.34], "Ga9": [3.12, 1.49, 0.92], "Ga10": [7.86, 6.61, 6.37], "Ga11": [5.91, 2.19, 6.37], "Ga12": [7.28, 0.48, 4.23], "Ga13": [10.01, 6.97, 4.43], "Ga14": [1.47, 3.83, 9.96], "Ga15": [7.93, 7.07, 0.19], "Ga16": [7.8, 3.69, 4.24], "Ga17": [5.35, 0.47, 9.79], "Ga18": [3.54, 5.74, 9.87], "Ga19": [9.54, 4.31, 1.7], "Ga20": [6.12, 4.52, 1.06], "Ga21": [9.98, 2.07, 9.99], "Ga22": [9.15, 9.82, 6.56], "Ga23": [0.94, 1.61, 7.55], "Ga24": [0.95, 8.21, 8.66], "Ga25": [3.84, 2.69, 8.31], "Ga26": [8.58, 10.05, 9.67], "Ga27": [7.16, 2.46, 9.34], "Ga28": [0.76, 6.53, 0.89], "Ga29": [4.34, 7.13, 2.34], "Ga30": [9.33, 5.62, 9.03], "Ga31": [4.71, 10.16, 2.38], "Ga32": [2.49, 4.43, 2.23], "Ga33": [7.83, 1.65, 1.48], "Ga34": [7.45, 6.41, 3.06], "Ga35": [10.12, 1.03, 3.78], "Ga36": [4.97, 4.96, 5.73], "Ga37": [6.31, 5.44, 8.51], "Ga38": [8.95, 3.47, 7.28], "Ga39": [2.84, 1.27, 5.24], "Ga40": [1.12, 9.18, 5.79], "Ga41": [4.0, 8.6, 9.93], "O42": [0.43, -0.04, 6.88], "O43": [8.92, 7.64, 2.99], "O44": [-0.41, 0.32, 0.46], "O45": [7.54, 6.81, 8.97], "O46": [5.89, 4.25, 4.35], "O47": [6.12, 6.02, 6.78], "O48": [4.56, 4.07, 2.01], "O49": [2.29, 5.37, 0.38], "O50": [9.59, 3.0, 3.75], "O51": [5.73, 6.98, 3.63], "O52": [3.86, 1.63, 9.93], "O53": [7.19, 0.71, 10.33], "O54": [4.38, 1.34, 2.3], "O55": [2.17, 10.56, 1.52], "O56": [2.04, 2.95, 1.13], "O57": [0.43, 5.53, 5.16], "O58": [4.7, 8.76, 6.19], "O59": [2.31, 4.08, 4.12], "O60": [7.86, 4.58, 2.51], "O61": [4.3, 7.1, 0.54], "O62": [6.68, 6.37, 1.3], "O63": [6.91, 2.1, 3.29], "O64": [10.26, 9.3, 9.02], "O65": [3.53, 6.12, 5.72], "O66": [3.68, 8.76, 2.95], "O67": [2.22, 9.07, 9.74], "O68": [0.75, 8.31, 1.51], "O69": [6.37, 0.44, 5.93], "O70": [5.17, 9.58, 8.74], "O71": [8.52, 0.3, 2.54], "O72": [7.92, 9.82, 7.95], "O73": [8.43, 8.77, 0.51], "O74": [5.74, 1.76, 8.3], "O75": [0.14, 10.06, 3.44], "O76": [9.33, 5.82, 0.39], "O77": [2.75, 1.69, 7.1], "O78": [1.07, 1.89, 9.39], "O79": [8.8, 1.91, 8.52], "O80": [5.22, 4.94, 9.88], "O81": [4.89, 3.67, 7.04], "O82": [0.3, 6.75, 9.53], "O83": [6.77, 2.88, 0.52], "O84": [4.49, 2.01, 4.93], "O85": [3.97, 7.07, 8.64], "O86": [7.25, 8.35, 5.93], "O87": [0.05, 3.09, 6.8], "O88": [1.87, 8.08, 7.09], "O89": [2.86, 4.19, 8.85], "O90": [5.04, 9.78, 0.63], "O91": [2.44, 10.11, 4.85], "O92": [8.91, 0.4, 5.08], "O93": [0.57, 5.19, 2.26], "O94": [6.11, 9.78, 3.55], "O95": [9.38, 2.64, 0.97], "O96": [9.92, 8.24, 5.85], "O97": [7.6, 4.12, 8.68], "O98": [9.11, 5.48, 7.18], "O99": [8.26, 5.86, 4.7], "O100": [1.15, 1.82, 4.69], "O101": [10.25, 3.99, 9.39], "O102": [7.62, 3.04, 6.01], "O103": [1.25, 7.81, 4.33], "O104": [2.91, 6.18, 2.83], "Ti105": [2.11, 6.01, 4.49]}}, "gap_in_hse06_ev": 3.67, "gap_in_r2scan_ev": 2.52, "levels": [{"charges": "+1/0", "above_valence_edge_in_hse06_ev": 3.85, "below_conduction_edge_in_hse06_ev": -0.17, "notes_on_hse06": ["Here it lies above the conduction edge, so charge 0 is at best metastable."]}, {"charges": "0/−1", "above_valence_edge_in_hse06_ev": null, "below_conduction_edge_in_hse06_ev": null, "notes_on_hse06": ["Here there is no value, as a carrier is spread over the cell at charge −1."]}], "vertical_levels": [{"from_charge": "0", "to_charge": "+1", "above_valence_edge_in_hse06_ev": 2.73, "below_conduction_edge_in_hse06_ev": 0.95}], "states_in_hse06": [{"charge": "+1", "unpaired_electrons": 0, "lowest_of_the_charges_tried_at_fermi_levels": "throughout the gap", "formation_energy_in_r2scan_ev": -5.32, "correction_included_in_hse06_ev": 0.21, "bonds_of_the_added_Ti": "O at 1.84, O at 1.88, O at 1.89, O at 1.89, O at 1.97 Å", "unpaired_electrons_tried_in_either_method": [0], "starts": {"HSE06": 1, "r²SCAN": 6}, "largest_force_ev_per_angstrom": 0.01}, {"charge": "0", "unpaired_electrons": 1, "carriers": "on or beside the defect", "bonds_of_the_added_Ti": "O at 1.92, O at 1.92, O at 1.94, O at 2.00, O at 2.09 Å", "atoms_with_most_spin": [{"atom": "Ti105", "spin": 0.88}], "other_minima": [{"uncorrected_energy_over_this_in_hse06_ev": 0.31, "unpaired_electrons": 1, "carriers": "some spread over the cell"}], "unpaired_electrons_tried_in_either_method": [1], "starts": {"HSE06": 2, "r²SCAN": 7}, "largest_force_ev_per_angstrom": 0.046}, {"charge": "−1", "unpaired_electrons": 2, "carriers": "some spread over the cell", "bonds_of_the_added_Ti": "O at 1.92, O at 1.93, O at 1.94, O at 2.00, O at 2.09 Å", "atoms_with_most_spin": [{"atom": "Ti105", "spin": 0.88}], "other_minima": [{"uncorrected_energy_over_this_in_hse06_ev": 0.28, "unpaired_electrons": 0}], "unpaired_electrons_tried_in_either_method": [0, 2], "starts": {"HSE06": 4, "r²SCAN": 11}, "largest_force_ev_per_angstrom": 0.017}]}